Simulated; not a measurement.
{"formula": "Y2Pd2O5", "space_group": "P4_2/m", "property": "dielectric response", "method": {"name": "r²SCAN perturbation theory, at 0 K", "program": "dft", "known_error": "In our tests against measurements, in r²SCAN, electronic permittivities over 5, in transition metals' compounds, were typically 16% too high (12 crystals), and static ones under 20 in those compounds were 13% off (10, mostly measured at room temperature)."}, "notes": ["The indices and the reflectance, at normal incidence, hold well below the gap and above the vibrations, and the polarisability is by Clausius and Mossotti's relation. A single permittivity is a mean over directions, and the single index and the reflectance follow from the mean electronic permittivity. The principal indices are listed lowest first, and the birefringence is their spread.", "Tensors have x along a and y in the plane of a and b, and a Born tensor is that of the atom at its site's listed position, with a row for each direction of the field. An element's sites are numbered in the structure's order.", "The listed frequencies are harmonic, at Γ and transverse, with each degenerate set given once. Stability away from Γ wasn't calculated.", "The remaining notes are on the crystal's structure and ground state.", "In our tests on compounds of Rh, Ir, Pd, Pt or Au with oxygen or a halogen, the gap in r²SCAN was typically 30 to 50% narrower than HSE06's, which may itself be too wide."], "caution": "Some of these results are doubtful; see the notes after them.", "values": {"static_permittivity": 17.4, "electronic_permittivity": 6.51, "ionic_permittivity": 10.9, "refractive_index": 2.55, "principal_refractive_indices": [2.412, 2.412, 2.808], "birefringence": 0.396, "reflectance_below_the_gap": 0.191, "electronic_polarisability_Å3_per_formula_unit": 17.3, "static_permittivity_tensor": [[16.7, 0, 0], [0, 16.7, 0], [0, 0, 19.0]], "electronic_permittivity_tensor": [[5.82, 0, 0], [0, 5.82, 0], [0, 0, 7.89]], "born_charges_e": [{"site": "Y", "mean": 4.38, "tensor": [[5.07, 0.41, 0], [0.3, 3.86, 0], [0, 0, 4.2]]}, {"site": "Pd", "mean": 0.95, "tensor": [[1.05, 0.93, 0], [0.84, 0.09, 0], [0, 0, 1.71]]}, {"site": "O1", "mean": -2.89, "tensor": [[-2.99, -0.04, 0], [0.04, -2.99, 0], [0, 0, -2.7]]}, {"site": "O2", "mean": -1.94, "tensor": [[-1.9, 0.15, -0.18], [0.23, -1.64, 0.13], [-0.14, 0.49, -2.28]]}], "infrared_active_frequencies_cm-1": [121, 122, 155, 201, 319, 342, 358, 456, 468, 524, 582, 608], "permittivity_that_each_adds": [3.08, 2.03, 0.81, 0.89, 0.67, 1.01, 0.44, 1.18, 0.07, 0.22, 0.48, 0.05], "other_optical_frequencies_cm-1": [112, 125, 140, 159, 161, 175, 177, 186, 200, 205, 253, 260, 265, 281, 372, 390, 399, 451, 463, 530, 530, 565, 566, 579, 584, 619], "highest_polar_longitudinal_frequency_cm-1": 647}, "structure": {"cell": {"a": 6.405, "c": 5.465}, "sites": [["Y", "4j", 0.1028, 0.2557, 0], ["Pd", "4j", 0.4046, 0.703, 0], ["O", "2e", 0, 0, 0.25], ["O", "8k", 0.1891, 0.6064, 0.2415]], "relaxed_in": "r²SCAN", "starting_structure": "a guess, made by putting other elements into another crystal's structure, and relaxing or resizing it with learned potentials"}, "ground_state": {"method": "r²SCAN", "program": "dft", "energy_above_hull_meV_per_atom": 3, "magnetic_order": "none"}, "notes_on_the_results": {"notes": ["The k-mesh may be coarse for the vibrations. It wasn't refined further, since a small error in their forces would change the static permittivity by under 4%.", "Of the 10.9 that the ions add to the mean permittivity, 3.08 comes from the vibration at 121 cm⁻¹ (kinetic energy 67% Y and 28% Pd), 2.03 from that at 122 cm⁻¹ (52% Y, 35% Pd and 13% O) and 1.18 from that at 456 cm⁻¹ (87% O and 11% Pd). The polar vibrations' mean frequency, weighted by what each adds and taken over inverse squares, is 160 cm⁻¹.", "The lowest optical vibration's kinetic energy is 49% Y, 26% Pd and 25% O, and the highest one's 100% O.", "The structure's symmetry forbids piezoelectricity."]}, "run_times": {"this_property": ["r²SCAN DFPT Γ-point phonons, permittivity and Born charges with their ground state (18 atoms, 72 k-points, further k-points of its own for the field's response): 38 s on 16 vCPUs (Intel Xeon)."]}}